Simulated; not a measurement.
{"formula": "LaFeO3", "space_group": "Pnma", "property": "refractive index and optical absorption", "method": {"name": "r²SCAN+U by independent particles, moved to HSE06's gap, without excitons, local fields, phonons or spin–orbit coupling", "program": "dft", "known_error": "We have no test on magnets, and in our tests on 54 other crystals with direct gaps over 1.2 eV, it missed the refractive index measured below the gap by 3% on average."}, "notes": ["In a magnet one shift for all transitions is crude, and those within an ion's own shell, which colour many such crystals, are missing. r²SCAN+U misplaces the f levels of La, so the transitions from or to them are unreliable.", "The onsets share the error of HSE06's gap. In our tests on 44 magnetic insulators of 3d metals, HSE06 missed the measured gap, mostly an edge of absorption, by 0.7 eV on average, and was usually too wide.", "Coordinates of k are in the reciprocal axes of the conventional cell.", "The remaining notes are on the crystal's structure and ground state.", "In our tests on oxides, the gap in r²SCAN with a U missed measured ones by 0.5 eV on average, and was about as often too wide as too narrow.", "r²SCAN+U can choose the wrong magnetic order, or give one to a crystal that really has none."], "structure": {"cell": {"a": 5.588, "b": 7.868, "c": 5.558}, "sites": [["La", "4c", 0.0328, 0.25, 0.4928], ["Fe", "4a", 0, 0, 0], ["O", "4c", 0.4838, 0.25, 0.5768], ["O", "8d", 0.2157, 0.541, 0.7163]], "relaxed_in": "r²SCAN+U (U = 2.5 eV on Fe)", "starting_structure": "a measured one from the Crystallography Open Database"}, "values": {"refractive_index_at_long_wavelengths": 2.24, "electronic_permittivity": 5.01, "refractive_index_at_589_nm": 2.32, "refractive_index_at_589_nm_by_polarisation": {"along a": 2.32, "along b": 2.31, "along c": 2.34}, "birefringence_at_long_wavelengths": 0.028, "birefringence_at_589_nm": 0.03, "abbe_number": 20, "onset_of_direct_absorption_at_1_per_μm_eV": 3.75, "onset_above_band_gap_eV": 0.1, "onset_of_direct_absorption_at_10_per_μm_eV": 3.95, "direct_absorption_at_589_nm_per_μm": 0, "efficiency_of_an_ideal_solar_cell_0.5_μm_thick_by_direct_absorption_percent": 0.4}, "ground_state": {"method": "r²SCAN+U", "program": "dft", "energy_above_hull_meV_per_atom": 0, "magnetic_order": "antiferromagnetic"}, "notes_on_the_results": {"notes": ["Every transition is moved up by 0.96 eV, which makes the least direct gap 3.65 eV, as in HSE06. That is also its band gap.", "The transition across r²SCAN+U's least direct gap, at the zone-boundary point k = (0, 0.5, 0.5), is weak: its Kane energy 2|p|²/m is 0.03 eV, as a mean over polarisations (0.09 along a, 0.00 along b and 0.00 along c). The first transition at that point whose mean Kane energy is 1 eV or more lies 1.22 eV higher.", "The polarisations' onsets lie close together: their spread, from where one reaches 1 per μm to where all do, is 0.03 eV.", "Up to 11 eV, the mean ε₂, smoothed, has peaks of 2.3 at 4.2 eV, 8.5 at 5.1 eV and 6.0 at 10.0 eV."]}, "run_times": {"this_property": ["HSE06 single point with band energies (20 atoms, 36 k-points, bands at 4 k-points, spin-polarised): 5.2 min on 16 vCPUs (AMD EPYC).", "r²SCAN+U single point with independent-particle optics, 2 runs (20 atoms, 150 k-points, spin-polarised): 35 s (1 k-point for the optics, 99 empty bands) and 12 min (124 empty bands) on 16 vCPUs (AMD EPYC).", "Together these used 4.7 vCPU-hours."]}}